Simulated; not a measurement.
{"formula": "NaLa(CO3)2", "space_group": "Pmc2_1", "property": "infrared spectrum", "method": {"name": "r²SCAN, from the harmonic vibrations at Γ and the Born charges", "program": "dft", "known_error": "In our tests of r²SCAN on 200 measured infrared and Raman lines of 41 crystals, half of the frequencies were within 1.6% and nine in ten within 7%, soft ones worst, but no intensity was compared with a measurement."}, "notes": ["By symmetry, the optical modes are 12A2, seen in Raman spectra alone; and 17A1 + 11B1 + 17B2, seen in both Raman and infrared spectra.", "Only a few kinds of bond are examined in naming a mode's motion, so it may also stretch others.", "The lines are at their harmonic, transverse frequencies. Stability away from Γ wasn't calculated. Intensities are areas, averaged over directions and for a mole of the formula as it's written. A relative one has the largest as 100, and is null where symmetry forbids the line. Brackets give the direction of the field that is absorbed. Only the main shares of the kinetic energy are given.", "The remaining notes are on the crystal's structure and ground state.", "The gap in r²SCAN is typically 20 to 30% too narrow, by our tests."], "caution": "Some of these results are doubtful; see the notes after them.", "structure": {"cell": {"a": 5.171, "b": 6.439, "c": 7.188}, "sites": [["Na", "2a", 0, 0.0231, 0], ["La", "2b", 0.5, 0.365, 0.2986], ["C", "2a", 0, 0.4675, 0.969], ["C", "2b", 0.5, 0.0863, 0.7161], ["O", "2a", 0, 0.3557, 0.3866], ["O", "2b", 0.5, 0.2673, 0.6385], ["O", "4c", 0.2174, 0.3788, 0.0049], ["O", "4c", 0.288, 0.0081, 0.2527]], "relaxed_in": "r²SCAN", "starting_structure": "a calculated one from the Materials Project"}, "values": {"infrared_active_lines": 45, "strongest_line_cm-1": 1425, "its_intensity_km_per_mol": 2702, "total_intensity_km_per_mol": 7607, "highest_polar_longitudinal_frequency_cm-1": 1560, "lines": [{"frequency_cm-1": 97, "symmetry": "A2", "relative_intensity": null, "raman_active": true, "kinetic_energy": "La 84%"}, {"frequency_cm-1": 105, "symmetry": "A1 (∥ c)", "relative_intensity": 0, "raman_active": true, "kinetic_energy": "Na 39%, La 36%, O 20%"}, {"frequency_cm-1": 114, "symmetry": "B2 (∥ b)", "relative_intensity": 0, "raman_active": true, "kinetic_energy": "O 73%, La 25%", "motion": "turns CO₃ groups"}, {"frequency_cm-1": 114, "symmetry": "A2", "relative_intensity": null, "raman_active": true, "kinetic_energy": "O 81%", "motion": "turns CO₃ groups"}, {"frequency_cm-1": 117, "symmetry": "A1 (∥ c)", "relative_intensity": 0, "raman_active": true, "kinetic_energy": "La 48%, Na 27%, O 21%"}, {"frequency_cm-1": 128, "symmetry": "B1 (∥ a)", "relative_intensity": 0, "raman_active": true, "kinetic_energy": "O 48%, Na 20%, La 19%", "motion": "shifts CO₃ groups"}, {"frequency_cm-1": 145, "symmetry": "B1 (∥ a)", "relative_intensity": 3, "raman_active": true, "kinetic_energy": "O 92%", "motion": "turns CO₃ groups"}, {"frequency_cm-1": 147, "symmetry": "B2 (∥ b)", "relative_intensity": 0, "raman_active": true, "kinetic_energy": "Na 82%"}, {"frequency_cm-1": 147, "symmetry": "A1 (∥ c)", "relative_intensity": 0, "raman_active": true, "kinetic_energy": "Na 62%, O 23%"}, {"frequency_cm-1": 149, "symmetry": "A2", "relative_intensity": null, "raman_active": true, "kinetic_energy": "O 73%, Na 17%"}, {"frequency_cm-1": 165, "symmetry": "A1 (∥ c)", "relative_intensity": 4, "raman_active": true, "kinetic_energy": "O 54%, La 30%", "motion": "shifts CO₃ groups"}, {"frequency_cm-1": 166, "symmetry": "B1 (∥ a)", "relative_intensity": 1, "raman_active": true, "kinetic_energy": "O 94%", "motion": "turns CO₃ groups"}, {"frequency_cm-1": 174, "symmetry": "B2 (∥ b)", "relative_intensity": 10, "raman_active": true, "kinetic_energy": "O 51%, La 36%"}, {"frequency_cm-1": 182, "symmetry": "A2", "relative_intensity": null, "raman_active": true, "kinetic_energy": "O 78%", "motion": "shifts CO₃ groups"}, {"frequency_cm-1": 186, "symmetry": "B1 (∥ a)", "relative_intensity": 10, "raman_active": true, "kinetic_energy": "O 63%, La 26%", "motion": "shifts CO₃ groups"}, {"frequency_cm-1": 187, "symmetry": "B2 (∥ b)", "relative_intensity": 2, "raman_active": true, "kinetic_energy": "La 54%, O 35%"}, {"frequency_cm-1": 195, "symmetry": "A1 (∥ c)", "relative_intensity": 4, "raman_active": true, "kinetic_energy": "O 69%", "motion": "shifts CO₃ groups"}, {"frequency_cm-1": 199, "symmetry": "A2", "relative_intensity": null, "raman_active": true, "kinetic_energy": "O 91%", "motion": "turns CO₃ groups"}, {"frequency_cm-1": 210, "symmetry": "A1 (∥ c)", "relative_intensity": 0, "raman_active": true, "kinetic_energy": "O 73%", "motion": "shifts CO₃ groups"}, {"frequency_cm-1": 212, "symmetry": "A2", "relative_intensity": null, "raman_active": true, "kinetic_energy": "O 77%, Na 22%", "motion": "turns CO₃ groups"}, {"frequency_cm-1": 214, "symmetry": "B2 (∥ b)", "relative_intensity": 0, "raman_active": true, "kinetic_energy": "O 77%", "motion": "stretches La–O"}, {"frequency_cm-1": 220, "symmetry": "B1 (∥ a)", "relative_intensity": 0, "raman_active": true, "kinetic_energy": "O 99%", "motion": "turns CO₃ groups"}, {"frequency_cm-1": 223, "symmetry": "B2 (∥ b)", "relative_intensity": 2, "raman_active": true, "kinetic_energy": "O 56%, Na 28%", "motion": "shifts CO₃ groups"}, {"frequency_cm-1": 234, "symmetry": "A1 (∥ c)", "relative_intensity": 4, "raman_active": true, "kinetic_energy": "O 78%, Na 15%", "motion": "turns CO₃ groups"}, {"frequency_cm-1": 241, "symmetry": "A2", "relative_intensity": null, "raman_active": true, "kinetic_energy": "O 61%, Na 38%", "motion": "turns CO₃ groups"}, {"frequency_cm-1": 246, "symmetry": "B2 (∥ b)", "relative_intensity": 0, "raman_active": true, "kinetic_energy": "O 59%, Na 16%", "motion": "shifts CO₃ groups"}, {"frequency_cm-1": 251, "symmetry": "A1 (∥ c)", "relative_intensity": 2, "raman_active": true, "kinetic_energy": "O 78%", "motion": "shifts CO₃ groups"}, {"frequency_cm-1": 251, "symmetry": "B1 (∥ a)", "relative_intensity": 0, "raman_active": true, "kinetic_energy": "O 65%, Na 32%"}, {"frequency_cm-1": 254, "symmetry": "B2 (∥ b)", "relative_intensity": 3, "raman_active": true, "kinetic_energy": "Na 44%, O 44%"}, {"frequency_cm-1": 261, "symmetry": "B1 (∥ a)", "relative_intensity": 5, "raman_active": true, "kinetic_energy": "O 69%, Na 28%", "motion": "turns CO₃ groups"}, {"frequency_cm-1": 261, "symmetry": "A2", "relative_intensity": null, "raman_active": true, "kinetic_energy": "O 88%", "motion": "turns CO₃ groups"}, {"frequency_cm-1": 279, "symmetry": "A1 (∥ c)", "relative_intensity": 0, "raman_active": true, "kinetic_energy": "O 70%, Na 25%", "motion": "turns CO₃ groups"}, {"frequency_cm-1": 321, "symmetry": "B2 (∥ b)", "relative_intensity": 0, "raman_active": true, "kinetic_energy": "O 84%", "motion": "stretches La–O"}, {"frequency_cm-1": 658, "symmetry": "B1 (∥ a)", "relative_intensity": 0, "raman_active": true, "kinetic_energy": "O 92%", "motion": "bends CO₃ groups"}, {"frequency_cm-1": 659, "symmetry": "A2", "relative_intensity": null, "raman_active": true, "kinetic_energy": "O 92%", "motion": "bends CO₃ groups"}, {"frequency_cm-1": 680, "symmetry": "B2 (∥ b)", "relative_intensity": 0, "raman_active": true, "kinetic_energy": "O 93%", "motion": "bends CO₃ groups"}, {"frequency_cm-1": 685, "symmetry": "A1 (∥ c)", "relative_intensity": 0, "raman_active": true, "kinetic_energy": "O 92%", "motion": "bends CO₃ groups"}, {"frequency_cm-1": 716, "symmetry": "A2", "relative_intensity": null, "raman_active": true, "kinetic_energy": "O 92%", "motion": "bends CO₃ groups"}, {"frequency_cm-1": 719, "symmetry": "B1 (∥ a)", "relative_intensity": 1, "raman_active": true, "kinetic_energy": "O 92%", "motion": "bends CO₃ groups"}, {"frequency_cm-1": 741, "symmetry": "B2 (∥ b)", "relative_intensity": 0, "raman_active": true, "kinetic_energy": "O 92%", "motion": "bends CO₃ groups"}, {"frequency_cm-1": 741, "symmetry": "A1 (∥ c)", "relative_intensity": 0, "raman_active": true, "kinetic_energy": "O 90%", "motion": "bends CO₃ groups"}, {"frequency_cm-1": 844, "symmetry": "A1 (∥ c)", "relative_intensity": 2, "raman_active": true, "kinetic_energy": "C 79%, O 21%", "motion": "bends CO₃ groups"}, {"frequency_cm-1": 858, "symmetry": "B2 (∥ b)", "relative_intensity": 0, "raman_active": true, "kinetic_energy": "C 77%, O 23%", "motion": "bends CO₃ groups"}, {"frequency_cm-1": 863, "symmetry": "A1 (∥ c)", "relative_intensity": 2, "raman_active": true, "kinetic_energy": "C 78%, O 22%", "motion": "bends CO₃ groups"}, {"frequency_cm-1": 872, "symmetry": "B2 (∥ b)", "relative_intensity": 0, "raman_active": true, "kinetic_energy": "C 77%, O 23%", "motion": "bends CO₃ groups"}, {"frequency_cm-1": 1088, "symmetry": "A1 (∥ c)", "relative_intensity": 0, "raman_active": true, "kinetic_energy": "O 100%", "motion": "stretches C–O symmetrically"}, {"frequency_cm-1": 1089, "symmetry": "B2 (∥ b)", "relative_intensity": 0, "raman_active": true, "kinetic_energy": "O 100%", "motion": "stretches C–O symmetrically"}, {"frequency_cm-1": 1097, "symmetry": "B2 (∥ b)", "relative_intensity": 1, "raman_active": true, "kinetic_energy": "O 99%", "motion": "stretches C–O symmetrically"}, {"frequency_cm-1": 1098, "symmetry": "A1 (∥ c)", "relative_intensity": 0, "raman_active": true, "kinetic_energy": "O 99%", "motion": "stretches C–O symmetrically"}, {"frequency_cm-1": 1425, "symmetry": "B1 (∥ a)", "relative_intensity": 100, "raman_active": true, "kinetic_energy": "C 75%, O 25%", "motion": "stretches C–O antisymmetrically"}, {"frequency_cm-1": 1429, "symmetry": "A2", "relative_intensity": null, "raman_active": true, "kinetic_energy": "C 75%, O 25%", "motion": "stretches C–O antisymmetrically"}, {"frequency_cm-1": 1440, "symmetry": "B2 (∥ b)", "relative_intensity": 88, "raman_active": true, "kinetic_energy": "C 74%, O 26%", "motion": "stretches C–O antisymmetrically"}, {"frequency_cm-1": 1441, "symmetry": "A1 (∥ c)", "relative_intensity": 25, "raman_active": true, "kinetic_energy": "C 73%, O 27%", "motion": "stretches C–O antisymmetrically"}, {"frequency_cm-1": 1445, "symmetry": "A1 (∥ c)", "relative_intensity": 0, "raman_active": true, "kinetic_energy": "C 72%, O 28%", "motion": "stretches C–O antisymmetrically"}, {"frequency_cm-1": 1450, "symmetry": "A2", "relative_intensity": null, "raman_active": true, "kinetic_energy": "C 71%, O 29%", "motion": "stretches C–O antisymmetrically"}, {"frequency_cm-1": 1481, "symmetry": "B1 (∥ a)", "relative_intensity": 3, "raman_active": true, "kinetic_energy": "C 72%, O 28%", "motion": "stretches C–O antisymmetrically"}, {"frequency_cm-1": 1504, "symmetry": "B2 (∥ b)", "relative_intensity": 1, "raman_active": true, "kinetic_energy": "C 72%, O 28%", "motion": "stretches C–O antisymmetrically"}]}, "ground_state": {"method": "r²SCAN", "program": "dft", "energy_above_hull_meV_per_atom": 0, "magnetic_order": "none"}, "notes_on_the_results": {"notes": ["The second strongest line, at 1440 cm⁻¹, is 88% as strong as the strongest, so a small error could make them change places.", "The Born charges, as means over directions and each element's atoms, are 1.14 for Na, 4.13 for La, 2.21 for C and −1.61 for O. A line's dipole needn't follow from the mean Born charges, since their principal values run from 0.23 to 3.98 for C and from −3.35 to −0.65 for O."]}, "run_times": {"this_property": ["r²SCAN DFPT Γ-point phonons, permittivity and Born charges with their ground state (20 atoms, 48 k-points, further k-points of its own for the field's response): 41 s on 16 vCPUs (AMD EPYC)."]}}